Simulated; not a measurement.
{"material": "amorphous SiO₂/largely crystalline HfO₂ with an oxide layer of Tl, at 10.9×10¹⁴ cations/cm²", "family": "thinner and thicker dipole layers between amorphous silica and largely crystalline hafnia", "design": {"dopant": "Tl", "codopant": null, "share": 50, "cations": 12}, "added_cations_1e14_per_cm2": {"Tl": 10.88}, "method": "Learned potentials made this structure. NEP89 quenched the two films, and PET-MAD relaxed them, and then, with every mass set to 25 u, melted the middle of the stack at 5000 K, held it at 3200 K for 4.5 ps, cooled it to 1400 K in 9 ps and then to 100 K, and relaxed it. r²SCAN at 500 eV (PAW, Γ point, dipole correction) then relaxed it for up to 12 steps, towards 0.12 eV/Å. Atoms tagged 0 stayed where the potentials put them, and those tagged 2 moved as one body. The undoped stacks' and crystalline oxides' values were calculated beforehand in the DFT code, with the same PAW files. A threshold shift is the vacuum step of a blank, which is the same stack with a layer of HfO₂, less this stack's. The blank's layer has as many cations as this one. What HSE06 adds to the blank is taken from a blank with eight. No cell was tested for whether bonds still join the silica to the hafnia.", "check_against_measurements": "At this dose the method failed its check. With La, Al and Y, mean shifts from the blank were 0.37 V off, where predicting no shift gives 0.29, though the three came out in the measured order. From the stack with no layer, which wasn't the check's zero, they were 0.20 V off. The measured values were interpolated or scaled from other doses, and the other elements and quantities are unchecked at this one. No measured shift was compared for Tl.", "limits": "There is no silicon channel, gate metal or fixed charge, and the layer was put at the interface by hand. The potentials have no explicit long-range electrostatics. PET-MAD's energies favour large dipoles more than r²SCAN's do, so it probably exaggerates differences between layers. The slab's free faces can set its gap. The melt's height is fixed by an assumed volume for each oxide, which the added thickness mostly repeats.", "note": "This is one small glass. Its step scatters from glass to glass by 0.6 to 1.2 V, depending on the layer, so only the mean of many is a prediction. A state's shares are as the DFT code divides it among the atoms, and another division would give other shares.", "zero_of_the_shifts": "The blank only adds HfO₂ to HfO₂, which should shift nothing, yet its vacuum step lies 0.41 ± 0.05 V from that of the stack with no layer, for an unknown cause. So the zero of these shifts is unsure by about that much, and those from the blank were mostly more negative than the measured ones.", "threshold_shift_of_all_cells_V": {"mean": -1.462, "standard_error": 0.076, "cells": 119, "mean_from_the_stack_with_no_layer": -1.042}, "r2SCAN": {"vacuum_step_hafnia_less_silica_eV": -0.398, "slab_gap_eV": 2.294, "highest_filled_state_shares": {"O": 0.59, "Si": 0.01, "Hf": 0.02, "Tl": 0.38}, "lowest_empty_state_shares": {"O": 0.22, "Si": 0.0, "Hf": 0.04, "Tl": 0.74}, "threshold_shift_V": -0.744, "largest_force_left_eV_per_angstrom": 0.138, "dopants": {"Tl": {"effective_coordination_number": 2.4, "oxygen_bond_angstrom": 2.452, "share_of_its_oxygens_on_Si": 0.2, "share_of_its_oxygens_on_Hf": 0.8}}, "Si_O_Si_bridges": 46, "oxygens_on_one_Si": 4, "O_O_bonds": 0}, "structure_from_the_learned_potentials": {"cell_angstrom": [10.5, 10.5, 31.0], "elements": "O O O O O O Si O Si Si Si O O O O O Si Si Si O O O O O O Si Si Si O O O Si O O O O Si O O O O Si O O O O Si Si O O Si Si O O Si O O O O O Si Si Si Si O O O Si O O O Si O O Hf O O Hf O Hf O O O Hf O Hf O O O O Hf O Hf Hf Hf Hf O O O O O O Hf O O O Hf O Hf O O O O Hf O O Hf Hf O O O Hf O O Hf O Hf O O O Hf Hf O O O Hf Hf O O O O Hf O O O Tl Tl Tl Tl O Tl Tl O Tl O O Tl Tl Tl O Tl Tl", "tags": "101110011011010001010010011000100001011110010000100011110011111001010101211122122221221112212111211211222111121122221212211221122111221221112221111111111111111111", "positions_angstrom": [[7.866, 2.669, 9.978], [5.072, 6.774, 6.725], [5.689, 5.843, 10.129], [7.858, 4.361, 11.935], [1.473, 8.24, 12.043], [7.881, 7.636, 6.388], [1.552, 8.604, 6.731], [5.734, 8.37, 11.01], [4.149, 5.355, 10.035], [4.148, 9.952, 6.563], [8.254, 0.072, 11.894], [3.404, 6.42, 11.045], [2.979, 3.093, 6.633], [3.541, 2.163, 12.751], [3.766, 5.393, 8.455], [9.77, 1.144, 8.82], [4.413, 2.364, 6.864], [5.64, 9.024, 12.528], [8.202, 1.289, 9.224], [3.909, 3.86, 10.643], [1.189, 4.68, 8.214], [5.832, 3.13, 6.556], [1.743, 0.263, 12.405], [2.469, 7.542, 7.595], [9.342, 5.638, 5.667], [1.861, 6.759, 11.481], [3.187, 0.588, 13.162], [9.357, 4.074, 6.114], [6.7, 7.83, 8.58], [0.802, 9.751, 7.594], [1.112, 6.622, 10.066], [0.252, 5.694, 9.075], [4.373, 0.968, 6.016], [9.897, 6.681, 8.075], [2.63, 5.498, 6.132], [7.922, 6.836, 10.751], [3.447, 0.871, 9.017], [8.284, 1.674, 12.343], [0.708, 9.819, 10.128], [5.891, 2.571, 11.713], [9.574, 6.187, 12.602], [7.42, 2.819, 6.836], [1.883, 1.278, 8.834], [10.431, 4.544, 14.569], [0.444, 3.66, 6.026], [4.423, 2.023, 8.452], [1.805, 4.212, 6.758], [0.62, 0.262, 8.834], [7.076, 9.836, 12.687], [3.784, 10.035, 8.156], [9.432, 7.019, 6.535], [6.34, 7.835, 7.002], [4.408, 10.099, 12.674], [9.719, 4.982, 10.136], [6.503, 7.27, 10.1], [1.571, 5.746, 12.714], [8.34, 2.939, 5.428], [7.462, 1.465, 7.769], [5.474, 7.915, 13.659], [3.889, 1.068, 10.56], [4.316, 2.447, 11.355], [8.787, 5.589, 11.335], [0.25, 5.879, 13.733], [3.541, 6.37, 7.18], [8.438, 3.956, 7.512], [7.899, 0.078, 10.276], [2.795, 9.296, 5.858], [7.465, 2.851, 11.522], [5.598, 9.187, 6.438], [9.725, 9.924, 12.226], [0.24, 7.899, 5.991], [0.776, 9.673, 11.718], [7.745, 3.044, 23.554], [5.019, 4.981, 17.803], [2.311, 6.486, 21.426], [3.64, 6.614, 19.868], [7.744, 10.045, 23.555], [3.906, 1.29, 24.051], [0.809, 2.756, 20.368], [1.241, 6.539, 25.146], [7.788, 1.292, 25.511], [10.273, 6.541, 23.752], [10.272, 3.041, 23.754], [7.383, 3.047, 21.373], [2.536, 4.79, 25.522], [1.241, 3.039, 25.147], [8.922, 6.53, 19.966], [2.519, 9.19, 16.837], [6.349, 8.279, 21.747], [7.788, 4.792, 25.509], [6.496, 3.039, 25.141], [3.718, 8.298, 21.929], [9.158, 4.79, 24.039], [2.481, 3.193, 21.412], [4.955, 4.853, 19.881], [7.43, 10.048, 21.386], [0.095, 1.29, 25.567], [8.878, 4.755, 21.86], [1.176, 8.212, 21.701], [5.349, 1.289, 25.572], [6.186, 6.672, 19.735], [1.176, 4.805, 21.693], [1.242, 10.039, 25.147], [0.094, 4.791, 25.568], [2.495, 6.543, 23.565], [3.24, 9.528, 19.658], [10.215, 4.771, 20.215], [0.912, 6.481, 19.902], [1.6, 9.956, 18.35], [10.271, 10.039, 23.756], [6.398, 1.268, 21.415], [3.249, 1.278, 21.804], [5.019, 10.04, 23.759], [6.495, 6.538, 25.14], [2.536, 1.293, 25.524], [5.348, 8.288, 25.572], [4.965, 8.231, 20.261], [9.158, 1.29, 24.039], [0.846, 10.35, 20.421], [2.493, 3.044, 23.564], [7.746, 6.544, 23.554], [7.505, 6.519, 21.428], [6.178, 9.678, 19.591], [2.536, 8.292, 25.521], [3.908, 8.289, 24.05], [8.88, 8.305, 21.9], [10.188, 8.16, 20.301], [5.348, 4.789, 25.572], [7.788, 8.291, 25.509], [2.929, 0.529, 14.72], [2.432, 9.902, 21.515], [9.958, 1.31, 20.026], [0.094, 8.288, 25.569], [5.019, 3.04, 23.759], [3.411, 3.51, 19.686], [6.495, 10.038, 25.141], [9.159, 8.29, 24.039], [10.327, 4.518, 18.19], [6.253, 3.282, 19.612], [6.34, 4.837, 21.548], [5.02, 6.539, 23.758], [3.906, 4.789, 24.051], [2.493, 10.046, 23.565], [3.717, 4.843, 21.888], [0.409, 7.063, 14.808], [4.903, 1.319, 19.18], [9.411, 6.032, 16.514], [6.094, 6.834, 17.123], [4.568, 3.237, 16.295], [0.229, 8.589, 18.37], [0.096, 2.261, 14.205], [7.808, 3.345, 17.702], [8.789, 3.007, 19.849], [5.03, 5.722, 13.427], [0.336, 1.034, 18.115], [8.969, 1.256, 21.864], [0.545, 9.423, 15.205], [7.907, 9.665, 17.662], [2.205, 6.597, 17.548], [8.823, 9.998, 19.859], [4.569, 9.875, 15.919], [1.53, 3.147, 17.498]]}, "structure_after_r2SCAN": {"cell_angstrom": [10.5, 10.5, 31.0], "elements": "O O O O O O Si O Si Si Si O O O O O Si Si Si O O O O O O Si Si Si O O O Si O O O O Si O O O O Si O O O O Si Si O O Si Si O O Si O O O O O Si Si Si Si O O O Si O O O Si O O Hf O O Hf O Hf O O O Hf O Hf O O O O Hf O Hf Hf Hf Hf O O O O O O Hf O O O Hf O Hf O O O O Hf O O Hf Hf O O O Hf O O Hf O Hf O O O Hf Hf O O O Hf Hf O O O O Hf O O O Tl Tl Tl Tl O Tl Tl O Tl O O Tl Tl Tl O Tl Tl", "tags": "101110011011010001010010011000100001011110010000100011110011111001010101211122122221221112212111211211222111121122221212211221122111221221112221111111111111111111", "positions_angstrom": [[7.854, 2.653, 9.987], [5.072, 6.774, 6.725], [5.731, 5.777, 10.07], [7.888, 4.326, 11.937], [1.503, 8.225, 12.024], [7.881, 7.636, 6.388], [1.552, 8.604, 6.731], [5.768, 8.301, 10.972], [4.179, 5.334, 10.035], [4.148, 9.952, 6.563], [8.259, 0.029, 11.886], [3.442, 6.462, 10.965], [2.979, 3.093, 6.633], [3.594, 2.061, 12.822], [3.766, 5.393, 8.455], [9.77, 1.144, 8.82], [4.413, 2.364, 6.864], [5.657, 8.939, 12.48], [8.202, 1.289, 9.224], [3.91, 3.858, 10.698], [1.189, 4.68, 8.214], [5.832, 3.13, 6.556], [1.771, 0.23, 12.479], [2.469, 7.542, 7.595], [9.342, 5.638, 5.667], [1.898, 6.768, 11.409], [3.265, 0.462, 13.195], [9.357, 4.074, 6.114], [6.7, 7.83, 8.58], [0.802, 9.751, 7.594], [1.113, 6.66, 10.015], [0.252, 5.694, 9.075], [4.373, 0.968, 6.016], [9.897, 6.681, 8.075], [2.63, 5.498, 6.132], [7.959, 6.785, 10.722], [3.447, 0.871, 9.017], [8.271, 1.626, 12.347], [0.75, 9.852, 10.149], [5.893, 2.555, 11.734], [9.649, 6.149, 12.555], [7.42, 2.819, 6.836], [1.883, 1.278, 8.834], [10.534, 4.15, 14.096], [0.444, 3.66, 6.026], [4.423, 2.023, 8.452], [1.805, 4.212, 6.758], [0.62, 0.262, 8.834], [7.1, 9.744, 12.666], [3.784, 10.035, 8.156], [9.432, 7.019, 6.535], [6.34, 7.835, 7.002], [4.445, 10.027, 12.538], [9.748, 4.944, 10.12], [6.535, 7.2, 10.08], [1.653, 5.676, 12.568], [8.34, 2.939, 5.428], [7.462, 1.465, 7.769], [5.421, 7.836, 13.608], [3.876, 1.087, 10.557], [4.31, 2.425, 11.409], [8.815, 5.541, 11.328], [0.333, 5.625, 13.593], [3.541, 6.37, 7.18], [8.438, 3.956, 7.512], [7.91, 0.063, 10.265], [2.795, 9.296, 5.858], [7.467, 2.825, 11.541], [5.598, 9.187, 6.438], [9.741, 9.908, 12.218], [0.24, 7.899, 5.991], [0.802, 9.67, 11.742], [8.06, 1.642, 23.734], [5.149, 3.786, 18.047], [2.614, 5.102, 21.629], [3.947, 5.247, 20.077], [8.059, 8.643, 23.734], [4.221, -0.112, 24.231], [1.107, 1.344, 20.634], [1.556, 5.137, 25.326], [8.103, -0.11, 25.691], [10.588, 5.139, 23.932], [10.587, 1.639, 23.934], [7.688, 1.663, 21.53], [2.85, 3.388, 25.702], [1.556, 1.637, 25.327], [9.25, 5.128, 20.125], [2.788, 8.395, 16.789], [6.673, 6.892, 21.939], [8.103, 3.39, 25.689], [6.81, 1.637, 25.321], [4.038, 6.91, 22.113], [9.473, 3.388, 24.218], [2.792, 1.783, 21.615], [5.255, 3.458, 20.137], [7.772, 8.658, 21.566], [0.41, -0.112, 25.747], [9.2, 3.355, 22.032], [1.491, 6.829, 21.845], [5.664, -0.113, 25.752], [6.514, 5.276, 19.931], [1.5, 3.417, 21.899], [1.556, 8.637, 25.327], [0.409, 3.389, 25.748], [2.81, 5.141, 23.745], [3.578, 8.112, 19.81], [10.562, 3.349, 20.421], [1.245, 5.059, 20.07], [1.965, 8.629, 18.504], [10.586, 8.637, 23.935], [6.733, -0.125, 21.566], [3.586, -0.12, 21.986], [5.334, 8.638, 23.939], [6.81, 5.136, 25.32], [2.851, -0.109, 25.703], [5.663, 6.886, 25.752], [5.294, 6.851, 20.458], [9.473, -0.112, 24.219], [1.199, 9.003, 20.599], [2.808, 1.642, 23.744], [8.061, 5.142, 23.734], [7.844, 5.129, 21.616], [6.514, 8.274, 19.765], [2.851, 6.89, 25.7], [4.222, 6.887, 24.229], [9.215, 6.9, 22.061], [10.516, 6.764, 20.442], [5.663, 3.387, 25.752], [8.102, 6.889, 25.688], [3.142, 0.2, 14.751], [2.765, 8.518, 21.684], [10.275, -0.083, 20.202], [0.409, 6.886, 25.749], [5.334, 1.638, 23.939], [3.698, 2.131, 19.877], [6.81, 8.636, 25.321], [9.474, 6.888, 24.218], [10.714, 3.006, 18.402], [6.553, 1.955, 19.782], [6.661, 3.461, 21.773], [5.335, 5.137, 23.937], [4.221, 3.387, 24.23], [2.808, 8.644, 23.744], [4.04, 3.446, 22.065], [0.576, 6.631, 14.809], [5.229, -0.016, 19.306], [10.124, 5.432, 16.685], [6.707, 5.308, 17.5], [5.1, 2.074, 16.477], [0.651, 7.209, 18.521], [0.006, 1.96, 14.438], [8.525, 2.308, 17.793], [9.092, 1.602, 20.007], [4.398, 5.791, 13.842], [0.677, -0.31, 18.312], [9.287, -0.168, 22.035], [0.929, 9.028, 15.29], [8.065, 8.475, 17.85], [2.721, 5.046, 17.906], [9.165, 8.58, 20.009], [4.794, 9.226, 15.846], [2.019, 1.719, 17.718]]}, "run_times": ["melt and quench of 2 cells with the learned potential PET-MAD, 64 runs (162 atoms): 2,665 to 5,609 s each on 4 vCPUs (AMD EPYC, Intel Xeon).", "r²SCAN relaxation, 119 runs (162 atoms): 107 to 829 s each on 16 vCPUs (AMD EPYC, Intel Xeon).", "HSE06 single point, 4 runs (162 atoms): 426 to 900 s each on 16 vCPUs (AMD EPYC, Intel Xeon)."]}